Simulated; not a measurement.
{"material": "amorphous PScO₄ on GaN", "family": "amorphous insulators on GaN and silicon carbide", "design": {"channel": "GaN", "host": "P", "guest": "Sc", "share": 0.5, "nitrogen": 0}, "what": "one periodic stack of amorphous PScO₄ and GaN(0001), with two interfaces", "formula": "Ga120Sc19H18N120O85P19", "method": "Quenched from the melt with the learned potential PET-MAD, and partly relaxed in r²SCAN with the channel's inner planes held. The barriers use this stack's line-up, HSE06 edges for the channel, and dielectric-dependent PBE0 edges for the vibrating glass. The channel is two mirrored halves, whose backs are capped with hydrogen and face each other across a gap.", "check_against_measurements": {"summary": "Barriers for holes were compared with 18 photoemission values from three groups, mostly of simple oxides on GaN. A change of insulator within one group's values was 0.63 eV off, against 1.03 eV for predicting no change, but among the metal oxides alone it was hardly better than predicting no change. Barriers for electrons failed the same check (1.6 eV off, no better than no change), and oxynitrides, the interface's own dipole and the other properties are unchecked.", "properties": {"barrier for holes": {"bar": "missed, with an error in a change of 0.63 eV, where 0.5 was allowed and predicting no change gives 1.03", "least_change_taken_as_resolved": "0.65 eV"}}, "failed": {"barrier for electrons": "an error in a change of 1.63 eV, against a bar of 0.50 and 1.60 for predicting no change"}}, "known_limit": "Against 12 measured cases on GaN and SiC, ten of this method's conduction edges were within about 0.8 eV, as often high as low. MgO's was about 3 eV too low, and that of an oxide of Al and Ti 1.5 eV too high. So a change in the barrier for electrons between insulators was no better than predicting none.", "caveats": ["By our own rule, a cell is partly crystallised if its cations' strongest Bragg peak is over half a perfect crystal's. Glassy ones have 0.15 to 0.4 of it, and some lie between.", "The hybrid's gaps of these glasses can miss those of real films by about 2 eV either way. Silica's is 9.9 eV against a measured 8.9 (Afanas'ev and Stesmans, 2000), and MgO's barriers on GaN are 2.3 eV for holes and 0.1 for electrons, against a measured 1.2 and 2.8 (Supardan and colleagues, 2019)."], "quench_ps": 13.8, "partly_crystallised": false, "strongest_bragg_peak_of_the_cations": 0.185, "barriers_ev": {"electrons": 2.746, "holes": 2.309}, "r2scan_gap_at_one_k_point_ev": 1.455, "largest_force_left_ev_angstrom": 0.374, "structure_from_learned_potential": {"lattice_angstrom": [[9.567, 5.524, 0.0], [-9.567, 5.524, 0.0], [0.0, 0.0, 47.244]], "sites_fractional": [["Ga", 0.9933, 0.5036, 0.5935], ["Ga", 0.1644, 0.832, 0.5914], ["Ga", 0.9978, 0.0015, 0.5941], ["Ga", 0.163, 0.3313, 0.5916], ["Ga", 0.331, 0.6664, 0.5926], ["Ga", 0.3352, 0.1577, 0.5917], ["Ga", 0.4917, 0.4948, 0.5936], ["Ga", 0.6716, 0.824, 0.5963], ["Ga", 0.5216, 0.0079, 0.5943], ["Ga", 0.6701, 0.3379, 0.5921], ["Ga", 0.8213, 0.6779, 0.5935], ["Ga", 0.8175, 0.1574, 0.5976], ["N", 0.1633, 0.665, 0.5801], ["N", 0.3401, 0.9931, 0.5796], ["N", 0.1692, 0.1643, 0.5801], ["N", 0.3272, 0.4982, 0.58], ["N", 0.5046, 0.8312, 0.5819], ["N", 0.4974, 0.33, 0.5812], ["N", 0.6507, 0.6558, 0.5773], ["N", 0.8302, 0.999, 0.5816], ["N", 0.6706, 0.1778, 0.5774], ["N", 0.83, 0.5111, 0.5802], ["N", 0.998, 0.8357, 0.5807], ["N", 0.9923, 0.3321, 0.5821], ["Ga", 0.1661, 0.666, 0.5385], ["Ga", 0.3354, 0.999, 0.5386], ["Ga", 0.1667, 0.1657, 0.5386], ["Ga", 0.3334, 0.5, 0.5386], ["Ga", 0.5018, 0.8336, 0.5398], ["Ga", 0.5005, 0.3336, 0.539], ["Ga", 0.6648, 0.6659, 0.5378], ["Ga", 0.832, 0.0001, 0.5399], ["Ga", 0.6675, 0.1678, 0.5378], ["Ga", 0.8325, 0.5017, 0.5389], ["Ga", 0.999, 0.8336, 0.5388], ["Ga", 0.9972, 0.3324, 0.5398], ["N", 0.0, 0.5, 0.5254], ["N", 0.1667, 0.8333, 0.5254], ["N", 0.0, 0.0, 0.5254], ["N", 0.1667, 0.3333, 0.5254], ["N", 0.3333, 0.6667, 0.5254], ["N", 0.3333, 0.1667, 0.5254], ["N", 0.5, 0.5, 0.5254], ["N", 0.6667, 0.8333, 0.5254], ["N", 0.5, 0.0, 0.5254], ["N", 0.6667, 0.3333, 0.5254], ["N", 0.8333, 0.6667, 0.5254], ["N", 0.8333, 0.1667, 0.5254], ["Ga", 0.0, 0.5, 0.4839], ["Ga", 0.1667, 0.8333, 0.4839], ["Ga", 0.0, 0.0, 0.4839], ["Ga", 0.1667, 0.3333, 0.4839], ["Ga", 0.3333, 0.6667, 0.4839], ["Ga", 0.3333, 0.1667, 0.4839], ["Ga", 0.5, 0.5, 0.4839], ["Ga", 0.6667, 0.8333, 0.4839], ["Ga", 0.5, 0.0, 0.4839], ["Ga", 0.6667, 0.3333, 0.4839], ["Ga", 0.8333, 0.6667, 0.4839], ["Ga", 0.8333, 0.1667, 0.4839], ["N", 0.1667, 0.6667, 0.4704], ["N", 0.3333, 1.0, 0.4704], ["N", 0.1667, 0.1667, 0.4704], ["N", 0.3333, 0.5, 0.4704], ["N", 0.5, 0.8333, 0.4704], ["N", 0.5, 0.3333, 0.4704], ["N", 0.6667, 0.6667, 0.4704], ["N", 0.8333, 1.0, 0.4704], ["N", 0.6667, 0.1667, 0.4704], ["N", 0.8333, 0.5, 0.4704], ["N", 0.0, 0.8333, 0.4704], ["N", 1.0, 0.3333, 0.4704], ["Ga", 0.1667, 0.6667, 0.429], ["Ga", 0.3333, 1.0, 0.429], ["Ga", 0.1667, 0.1667, 0.429], ["Ga", 0.3333, 0.5, 0.429], ["Ga", 0.5, 0.8333, 0.429], ["Ga", 0.5, 0.3333, 0.429], ["Ga", 0.6667, 0.6667, 0.429], ["Ga", 0.8333, 1.0, 0.429], ["Ga", 0.6667, 0.1667, 0.429], ["Ga", 0.8333, 0.5, 0.429], ["Ga", 0.0, 0.8333, 0.429], ["Ga", 1.0, 0.3333, 0.429], ["N", 0.0, 0.5, 0.4154], ["N", 0.1667, 0.8333, 0.4154], ["N", 0.0, 0.0, 0.4154], ["N", 0.1667, 0.3333, 0.4154], ["N", 0.3333, 0.6667, 0.4154], ["N", 0.3333, 0.1667, 0.4154], ["N", 0.5, 0.5, 0.4154], ["N", 0.6667, 0.8333, 0.4154], ["N", 0.5, 0.0, 0.4154], ["N", 0.6667, 0.3333, 0.4154], ["N", 0.8333, 0.6667, 0.4154], ["N", 0.8333, 0.1667, 0.4154], ["Ga", 0.0, 0.5, 0.374], ["Ga", 0.1667, 0.8333, 0.374], ["Ga", 0.0, 0.0, 0.374], ["Ga", 0.1667, 0.3333, 0.374], ["Ga", 0.3333, 0.6667, 0.374], ["Ga", 0.3333, 0.1667, 0.374], ["Ga", 0.5, 0.5, 0.374], ["Ga", 0.6667, 0.8333, 0.374], ["Ga", 0.5, 0.0, 0.374], ["Ga", 0.6667, 0.3333, 0.374], ["Ga", 0.8333, 0.6667, 0.374], ["Ga", 0.8333, 0.1667, 0.374], ["N", 0.1667, 0.6667, 0.3604], ["N", 0.3333, 1.0, 0.3604], ["N", 0.1667, 0.1667, 0.3604], ["N", 0.3333, 0.5, 0.3604], ["N", 0.5, 0.8333, 0.3604], ["N", 0.5, 0.3333, 0.3604], ["N", 0.6667, 0.6667, 0.3604], ["N", 0.8333, 1.0, 0.3604], ["N", 0.6667, 0.1667, 0.3604], ["N", 0.8333, 0.5, 0.3604], ["N", 0.0, 0.8333, 0.3604], ["N", 1.0, 0.3333, 0.3604], ["H", 0.3333, 1.0, 0.3389], ["H", 0.1667, 0.1667, 0.3389], ["H", 0.3333, 0.5, 0.3389], ["H", 0.5, 0.8333, 0.3389], ["H", 0.6667, 0.6667, 0.3389], ["H", 0.6667, 0.1667, 0.3389], ["H", 0.8333, 0.5, 0.3389], ["H", 0.0, 0.8333, 0.3389], ["H", 1.0, 0.3333, 0.3389], ["Ga", 0.0034, 0.496, 0.9994], ["Ga", 0.1667, 0.8302, 0.9976], ["Ga", 0.0004, 0.0009, 0.9998], ["Ga", 0.1669, 0.3298, 0.0016], ["Ga", 0.3385, 0.6676, 0.9983], ["Ga", 0.33, 0.1632, 0.999], ["Ga", 0.5025, 0.4982, 0.0007], ["Ga", 0.6704, 0.8343, 0.0008], ["Ga", 0.5042, 0.0002, 0.9971], ["Ga", 0.6674, 0.3305, 0.0015], ["Ga", 0.8329, 0.6644, 0.0003], ["Ga", 0.8357, 0.164, 0.9989], ["N", 0.1691, 0.6647, 0.0122], ["N", 0.3333, 0.9973, 0.0115], ["N", 0.167, 0.1632, 0.0149], ["N", 0.336, 0.4981, 0.0131], ["N", 0.502, 0.8347, 0.0135], ["N", 0.498, 0.3295, 0.0131], ["N", 0.6676, 0.6618, 0.0143], ["N", 0.8364, 0.9992, 0.0143], ["N", 0.6689, 0.1667, 0.0135], ["N", 0.8374, 0.4996, 0.013], ["N", 0.999, 0.8313, 0.0122], ["N", 0.0012, 0.3317, 0.0138], ["Ga", 0.1674, 0.6666, 0.054], ["Ga", 0.3338, 0.9996, 0.0536], ["Ga", 0.1668, 0.1659, 0.0553], ["Ga", 0.3338, 0.5003, 0.0547], ["Ga", 0.5001, 0.834, 0.0543], ["Ga", 0.499, 0.3324, 0.0548], ["Ga", 0.6669, 0.6663, 0.0552], ["Ga", 0.8342, 0.0003, 0.0549], ["Ga", 0.6668, 0.1657, 0.0545], ["Ga", 0.8344, 0.5002, 0.0547], ["Ga", 0.0002, 0.8336, 0.0542], ["Ga", 0.9995, 0.3327, 0.0548], ["N", 0.0, 0.5, 0.0685], ["N", 0.1667, 0.8333, 0.0685], ["N", 0.0, 0.0, 0.0685], ["N", 0.1667, 0.3333, 0.0685], ["N", 0.3333, 0.6667, 0.0685], ["N", 0.3333, 0.1667, 0.0685], ["N", 0.5, 0.5, 0.0685], ["N", 0.6667, 0.8333, 0.0685], ["N", 0.5, 0.0, 0.0685], ["N", 0.6667, 0.3333, 0.0685], ["N", 0.8333, 0.6667, 0.0685], ["N", 0.8333, 0.1667, 0.0685], ["Ga", 0.0, 0.5, 0.1099], ["Ga", 0.1667, 0.8333, 0.1099], ["Ga", 0.0, 0.0, 0.1099], ["Ga", 0.1667, 0.3333, 0.1099], ["Ga", 0.3333, 0.6667, 0.1099], ["Ga", 0.3333, 0.1667, 0.1099], ["Ga", 0.5, 0.5, 0.1099], ["Ga", 0.6667, 0.8333, 0.1099], ["Ga", 0.5, 0.0, 0.1099], ["Ga", 0.6667, 0.3333, 0.1099], ["Ga", 0.8333, 0.6667, 0.1099], ["Ga", 0.8333, 0.1667, 0.1099], ["N", 0.1667, 0.6667, 0.1235], ["N", 0.3333, 1.0, 0.1235], ["N", 0.1667, 0.1667, 0.1235], ["N", 0.3333, 0.5, 0.1235], ["N", 0.5, 0.8333, 0.1235], ["N", 0.5, 0.3333, 0.1235], ["N", 0.6667, 0.6667, 0.1235], ["N", 0.8333, 1.0, 0.1235], ["N", 0.6667, 0.1667, 0.1235], ["N", 0.8333, 0.5, 0.1235], ["N", 0.0, 0.8333, 0.1235], ["N", 1.0, 0.3333, 0.1235], ["Ga", 0.1667, 0.6667, 0.1649], ["Ga", 0.3333, 1.0, 0.1649], ["Ga", 0.1667, 0.1667, 0.1649], ["Ga", 0.3333, 0.5, 0.1649], ["Ga", 0.5, 0.8333, 0.1649], ["Ga", 0.5, 0.3333, 0.1649], ["Ga", 0.6667, 0.6667, 0.1649], ["Ga", 0.8333, 1.0, 0.1649], ["Ga", 0.6667, 0.1667, 0.1649], ["Ga", 0.8333, 0.5, 0.1649], ["Ga", 0.0, 0.8333, 0.1649], ["Ga", 1.0, 0.3333, 0.1649], ["N", 0.0, 0.5, 0.1785], ["N", 0.1667, 0.8333, 0.1785], ["N", 0.0, 0.0, 0.1785], ["N", 0.1667, 0.3333, 0.1785], ["N", 0.3333, 0.6667, 0.1785], ["N", 0.3333, 0.1667, 0.1785], ["N", 0.5, 0.5, 0.1785], ["N", 0.6667, 0.8333, 0.1785], ["N", 0.5, 0.0, 0.1785], ["N", 0.6667, 0.3333, 0.1785], ["N", 0.8333, 0.6667, 0.1785], ["N", 0.8333, 0.1667, 0.1785], ["Ga", 0.0, 0.5, 0.2199], ["Ga", 0.1667, 0.8333, 0.2199], ["Ga", 0.0, 0.0, 0.2199], ["Ga", 0.1667, 0.3333, 0.2199], ["Ga", 0.3333, 0.6667, 0.2199], ["Ga", 0.3333, 0.1667, 0.2199], ["Ga", 0.5, 0.5, 0.2199], ["Ga", 0.6667, 0.8333, 0.2199], ["Ga", 0.5, 0.0, 0.2199], ["Ga", 0.6667, 0.3333, 0.2199], ["Ga", 0.8333, 0.6667, 0.2199], ["Ga", 0.8333, 0.1667, 0.2199], ["N", 0.1667, 0.6667, 0.2334], ["N", 0.3333, 1.0, 0.2334], ["N", 0.1667, 0.1667, 0.2334], ["N", 0.3333, 0.5, 0.2334], ["N", 0.5, 0.8333, 0.2334], ["N", 0.5, 0.3333, 0.2334], ["N", 0.6667, 0.6667, 0.2334], ["N", 0.8333, 1.0, 0.2334], ["N", 0.6667, 0.1667, 0.2334], ["N", 0.8333, 0.5, 0.2334], ["N", 0.0, 0.8333, 0.2334], ["N", 1.0, 0.3333, 0.2334], ["H", 0.3333, 1.0, 0.255], ["H", 0.1667, 0.1667, 0.255], ["H", 0.3333, 0.5, 0.255], ["H", 0.5, 0.8333, 0.255], ["H", 0.6667, 0.6667, 0.255], ["H", 0.6667, 0.1667, 0.255], ["H", 0.8333, 0.5, 0.255], ["H", 0.0, 0.8333, 0.255], ["H", 1.0, 0.3333, 0.255], ["O", 0.2328, 0.2421, 0.7471], ["O", 0.8124, 0.6267, 0.9577], ["O", 0.8656, 0.3894, 0.6729], ["O", 0.3633, 0.1133, 0.6301], ["Sc", 0.5327, 0.0289, 0.8591], ["O", 0.2403, 0.4529, 0.8591], ["Sc", 0.6357, 0.6388, 0.655], ["P", 0.0338, 0.1818, 0.6455], ["O", 0.5427, 0.7435, 0.7768], ["O", 0.7584, 0.5792, 0.8482], ["O", 0.561, 0.8633, 0.8649], ["O", 0.408, 0.9172, 0.6414], ["O", 0.8402, 0.3148, 0.9205], ["O", 0.516, 0.9115, 0.8111], ["Sc", 0.2982, 0.3648, 0.8255], ["O", 0.1605, 0.2982, 0.9631], ["Sc", 0.318, 0.3988, 0.6676], ["Sc", 0.9906, 0.8426, 0.7644], ["O", 0.7209, 0.3414, 0.6315], ["O", 0.0633, 0.2022, 0.6767], ["O", 0.7124, 0.1434, 0.8401], ["O", 0.4714, 0.167, 0.7685], ["O", 0.0148, 0.9763, 0.8392], ["P", 0.624, 0.4403, 0.8389], ["Sc", 0.8326, 0.7954, 0.8368], ["O", 0.3537, 0.1124, 0.7222], ["O", 0.6854, 0.8104, 0.9639], ["Sc", 0.3577, 0.6542, 0.8632], ["P", 0.9165, 0.525, 0.7484], ["O", 0.2059, 0.2003, 0.8613], ["O", 0.9851, 0.6823, 0.7441], ["O", 0.9901, 0.4645, 0.7305], ["O", 0.6571, 0.0633, 0.6241], ["Sc", 0.9176, 0.1912, 0.7792], ["O", 0.2087, 0.463, 0.691], ["O", 0.6057, 0.135, 0.8936], ["Sc", 0.6657, 0.0516, 0.7318], ["O", 0.8331, 0.1454, 0.9615], ["O", 0.5561, 0.7951, 0.645], ["P", 0.0737, 0.1196, 0.7448], ["Sc", 0.0069, 0.7498, 0.9309], ["O", 0.0384, 0.0282, 0.9604], ["O", 0.917, 0.7398, 0.8026], ["O", 0.3967, 0.4073, 0.785], ["O", 0.0989, 0.4315, 0.9137], ["O", 0.5944, 0.8079, 0.7269], ["O", 0.7793, 0.1416, 0.6973], ["O", 0.1553, 0.1826, 0.9183], ["P", 0.8651, 0.2558, 0.8457], ["O", 0.7723, 0.7669, 0.7551], ["O", 0.6632, 0.361, 0.9623], ["O", 0.0543, 0.9985, 0.7275], ["O", 0.9091, 0.2003, 0.6368], ["Sc", 0.6711, 0.3153, 0.7734], ["O", 0.9335, 0.2114, 0.8685], ["P", 0.9833, 0.4456, 0.9285], ["O", 0.3135, 0.4989, 0.7451], ["Sc", 0.5288, 0.694, 0.942], ["Sc", 0.7205, 0.3448, 0.8918], ["O", 0.0041, 0.4709, 0.9601], ["O", 0.3745, 0.7626, 0.6825], ["O", 0.7768, 0.5601, 0.6584], ["Sc", 0.1206, 0.2959, 0.8886], ["O", 0.013, 0.0619, 0.7745], ["O", 0.1517, 0.3485, 0.7853], ["O", 0.5036, 0.6648, 0.8941], ["Sc", 0.0005, 0.3332, 0.7025], ["O", 0.4555, 0.9712, 0.7392], ["O", 0.0729, 0.7188, 0.8449], ["O", 0.2411, 0.1556, 0.8139], ["O", 0.7565, 0.8128, 0.8762], ["O", 0.9211, 0.4909, 0.7807], ["O", 0.2302, 0.9462, 0.7623], ["O", 0.9388, 0.2753, 0.8172], ["O", 0.485, 0.5661, 0.6857], ["O", 0.974, 0.5681, 0.9144], ["O", 0.767, 0.764, 0.6234], ["O", 0.3685, 0.2537, 0.6807], ["P", 0.2772, 0.3828, 0.7661], ["O", 0.5363, 0.1583, 0.6835], ["P", 0.2981, 0.9706, 0.6443], ["O", 0.7581, 0.4495, 0.7415], ["O", 0.5876, 0.3189, 0.8588], ["P", 0.6723, 0.4899, 0.9483], ["P", 0.3964, 0.142, 0.6911], ["O", 0.1066, 0.8411, 0.8922], ["Sc", 0.712, 0.1752, 0.6612], ["O", 0.3031, 0.66, 0.6324], ["P", 0.3741, 0.0385, 0.7511], ["P", 0.6711, 0.8197, 0.7552], ["Sc", 0.9103, 0.5723, 0.8196], ["P", 0.8373, 0.4695, 0.6496], ["O", 0.9692, 0.5482, 0.631], ["O", 0.6542, 0.8983, 0.9146], ["O", 0.4212, 0.6579, 0.823], ["Sc", 0.6855, 0.0874, 0.9353], ["O", 0.242, 0.9867, 0.85], ["O", 0.2809, 0.9937, 0.6762], ["O", 0.7579, 0.2063, 0.7611], ["O", 0.5016, 0.4632, 0.8358], ["O", 0.672, 0.4734, 0.9163], ["O", 0.0182, 0.0466, 0.6331], ["O", 0.3008, 0.1756, 0.9598], ["P", 0.1729, 0.8315, 0.8651], ["P", 0.1637, 0.1712, 0.9504], ["O", 0.5278, 0.0204, 0.9595], ["O", 0.8694, 0.3943, 0.8542], ["P", 0.4125, 0.7738, 0.6518], ["O", 0.1699, 0.3091, 0.6314], ["O", 0.1317, 0.8043, 0.9597], ["Sc", 0.3842, 0.6244, 0.7113], ["O", 0.7459, 0.9775, 0.7623], ["O", 0.163, 0.8603, 0.6314], ["O", 0.6876, 0.8198, 0.8186], ["O", 0.5485, 0.5114, 0.9582], ["O", 0.9987, 0.2019, 0.7358], ["P", 0.17, 0.0789, 0.8409], ["O", 0.367, 0.6589, 0.961], ["P", 0.5418, 0.7914, 0.8094], ["O", 0.307, 0.8207, 0.8677], ["O", 0.481, 0.4921, 0.6327], ["O", 0.6809, 0.4147, 0.8104], ["P", 0.6304, 0.8158, 0.8875]]}, "structure_after_r2scan": {"lattice_angstrom": [[9.567, 5.524, 0.0], [-9.567, 5.524, 0.0], [0.0, 0.0, 47.244]], "sites_fractional": [["Ga", 0.9923, 0.5045, 0.5937], ["Ga", 0.1635, 0.8332, 0.592], ["Ga", 0.9976, 0.0036, 0.5951], ["Ga", 0.1631, 0.3331, 0.5926], ["Ga", 0.3306, 0.6673, 0.5931], ["Ga", 0.3356, 0.1594, 0.5923], ["Ga", 0.4916, 0.4961, 0.5943], ["Ga", 0.672, 0.8252, 0.5965], ["Ga", 0.5214, 0.0084, 0.5948], ["Ga", 0.6692, 0.3383, 0.5923], ["Ga", 0.8212, 0.6793, 0.5941], ["Ga", 0.8164, 0.158, 0.5982], ["N", 0.1629, 0.6665, 0.5805], ["N", 0.3396, 0.9943, 0.5801], ["N", 0.1694, 0.1662, 0.5807], ["N", 0.327, 0.4993, 0.5804], ["N", 0.5043, 0.8319, 0.5822], ["N", 0.497, 0.3312, 0.5813], ["N", 0.6508, 0.6567, 0.5776], ["N", 0.8304, 0.0006, 0.5818], ["N", 0.6702, 0.1782, 0.5777], ["N", 0.8293, 0.5118, 0.5803], ["N", 0.9978, 0.8378, 0.5811], ["N", 0.9924, 0.3333, 0.5824], ["Ga", 0.166, 0.6662, 0.5388], ["Ga", 0.3354, 0.9992, 0.5388], ["Ga", 0.1668, 0.1661, 0.539], ["Ga", 0.3333, 0.5001, 0.5389], ["Ga", 0.5018, 0.8336, 0.5399], ["Ga", 0.5003, 0.3338, 0.5391], ["Ga", 0.6647, 0.6657, 0.538], ["Ga", 0.8322, 0.0004, 0.54], ["Ga", 0.6676, 0.168, 0.538], ["Ga", 0.8323, 0.5019, 0.539], ["Ga", 0.9989, 0.8339, 0.5391], ["Ga", 0.9973, 0.3325, 0.5401], ["N", 0.0, 0.5, 0.5254], ["N", 0.1667, 0.8333, 0.5254], ["N", 0.0, 0.0, 0.5254], ["N", 0.1667, 0.3333, 0.5254], ["N", 0.3333, 0.6667, 0.5254], ["N", 0.3333, 0.1667, 0.5254], ["N", 0.5, 0.5, 0.5254], ["N", 0.6667, 0.8333, 0.5254], ["N", 0.5, 0.0, 0.5254], ["N", 0.6667, 0.3333, 0.5254], ["N", 0.8333, 0.6667, 0.5254], ["N", 0.8333, 0.1667, 0.5254], ["Ga", 0.0, 0.5, 0.4839], ["Ga", 0.1667, 0.8333, 0.4839], ["Ga", 0.0, 0.0, 0.4839], ["Ga", 0.1667, 0.3333, 0.4839], ["Ga", 0.3333, 0.6667, 0.4839], ["Ga", 0.3333, 0.1667, 0.4839], ["Ga", 0.5, 0.5, 0.4839], ["Ga", 0.6667, 0.8333, 0.4839], ["Ga", 0.5, 0.0, 0.4839], ["Ga", 0.6667, 0.3333, 0.4839], ["Ga", 0.8333, 0.6667, 0.4839], ["Ga", 0.8333, 0.1667, 0.4839], ["N", 0.1667, 0.6667, 0.4704], ["N", 0.3333, 1.0, 0.4704], ["N", 0.1667, 0.1667, 0.4704], ["N", 0.3333, 0.5, 0.4704], ["N", 0.5, 0.8333, 0.4704], ["N", 0.5, 0.3333, 0.4704], ["N", 0.6667, 0.6667, 0.4704], ["N", 0.8333, 1.0, 0.4704], ["N", 0.6667, 0.1667, 0.4704], ["N", 0.8333, 0.5, 0.4704], ["N", 0.0, 0.8333, 0.4704], ["N", 1.0, 0.3333, 0.4704], ["Ga", 0.1667, 0.6667, 0.429], ["Ga", 0.3333, 1.0, 0.429], ["Ga", 0.1667, 0.1667, 0.429], ["Ga", 0.3333, 0.5, 0.429], ["Ga", 0.5, 0.8333, 0.429], ["Ga", 0.5, 0.3333, 0.429], ["Ga", 0.6667, 0.6667, 0.429], ["Ga", 0.8333, 1.0, 0.429], ["Ga", 0.6667, 0.1667, 0.429], ["Ga", 0.8333, 0.5, 0.429], ["Ga", 0.0, 0.8333, 0.429], ["Ga", 1.0, 0.3333, 0.429], ["N", 0.0, 0.5, 0.4154], ["N", 0.1667, 0.8333, 0.4154], ["N", 0.0, 0.0, 0.4154], ["N", 0.1667, 0.3333, 0.4154], ["N", 0.3333, 0.6667, 0.4154], ["N", 0.3333, 0.1667, 0.4154], ["N", 0.5, 0.5, 0.4154], ["N", 0.6667, 0.8333, 0.4154], ["N", 0.5, 0.0, 0.4154], ["N", 0.6667, 0.3333, 0.4154], ["N", 0.8333, 0.6667, 0.4154], ["N", 0.8333, 0.1667, 0.4154], ["Ga", 0.0, 0.5, 0.374], ["Ga", 0.1667, 0.8333, 0.374], ["Ga", 0.0, 0.0, 0.374], ["Ga", 0.1667, 0.3333, 0.374], ["Ga", 0.3333, 0.6667, 0.374], ["Ga", 0.3333, 0.1667, 0.374], ["Ga", 0.5, 0.5, 0.374], ["Ga", 0.6667, 0.8333, 0.374], ["Ga", 0.5, 0.0, 0.374], ["Ga", 0.6667, 0.3333, 0.374], ["Ga", 0.8333, 0.6667, 0.374], ["Ga", 0.8333, 0.1667, 0.374], ["N", 0.1667, 0.6667, 0.3604], ["N", 0.3333, 1.0, 0.3604], ["N", 0.1667, 0.1667, 0.3604], ["N", 0.3333, 0.5, 0.3604], ["N", 0.5, 0.8333, 0.3604], ["N", 0.5, 0.3333, 0.3604], ["N", 0.6667, 0.6667, 0.3604], ["N", 0.8333, 1.0, 0.3604], ["N", 0.6667, 0.1667, 0.3604], ["N", 0.8333, 0.5, 0.3604], ["N", 0.0, 0.8333, 0.3604], ["N", 1.0, 0.3333, 0.3604], ["H", 0.3333, 1.0, 0.3389], ["H", 0.1667, 0.1667, 0.3389], ["H", 0.3333, 0.5, 0.3389], ["H", 0.5, 0.8333, 0.3389], ["H", 0.6667, 0.6667, 0.3389], ["H", 0.6667, 0.1667, 0.3389], ["H", 0.8333, 0.5, 0.3389], ["H", 0.0, 0.8333, 0.3389], ["H", 1.0, 0.3333, 0.3389], ["Ga", 0.0042, 0.4975, 0.0001], ["Ga", 0.1676, 0.8308, 0.9981], ["Ga", 0.0013, 0.0017, 0.0003], ["Ga", 0.1673, 0.3307, 0.0021], ["Ga", 0.3405, 0.669, 0.9983], ["Ga", 0.3311, 0.1644, 0.9996], ["Ga", 0.5035, 0.4999, 0.0009], ["Ga", 0.6717, 0.8357, 0.0015], ["Ga", 0.5057, 0.0019, 0.9971], ["Ga", 0.6688, 0.3326, 0.0016], ["Ga", 0.834, 0.6663, 0.0009], ["Ga", 0.8359, 0.1653, 0.9996], ["N", 0.1708, 0.6658, 0.0124], ["N", 0.3346, 0.9986, 0.0116], ["N", 0.168, 0.1642, 0.0152], ["N", 0.3368, 0.499, 0.0132], ["N", 0.5034, 0.8365, 0.0136], ["N", 0.4992, 0.331, 0.0131], ["N", 0.6684, 0.6628, 0.0147], ["N", 0.8381, 0.0012, 0.0146], ["N", 0.6693, 0.1685, 0.0137], ["N", 0.8383, 0.5011, 0.0133], ["N", 0.0002, 0.8326, 0.0126], ["N", 0.0022, 0.3331, 0.0142], ["Ga", 0.1678, 0.6668, 0.0541], ["Ga", 0.334, 0.9997, 0.0537], ["Ga", 0.1668, 0.166, 0.0555], ["Ga", 0.334, 0.5005, 0.0547], ["Ga", 0.5002, 0.8343, 0.0544], ["Ga", 0.4992, 0.3327, 0.0548], ["Ga", 0.667, 0.6664, 0.0554], ["Ga", 0.8343, 0.0006, 0.0551], ["Ga", 0.6666, 0.1659, 0.0546], ["Ga", 0.8344, 0.5003, 0.0549], ["Ga", 0.0003, 0.8337, 0.0544], ["Ga", 0.9996, 0.3329, 0.055], ["N", 0.0, 0.5, 0.0685], ["N", 0.1667, 0.8333, 0.0685], ["N", 0.0, 0.0, 0.0685], ["N", 0.1667, 0.3333, 0.0685], ["N", 0.3333, 0.6667, 0.0685], ["N", 0.3333, 0.1667, 0.0685], ["N", 0.5, 0.5, 0.0685], ["N", 0.6667, 0.8333, 0.0685], ["N", 0.5, 0.0, 0.0685], ["N", 0.6667, 0.3333, 0.0685], ["N", 0.8333, 0.6667, 0.0685], ["N", 0.8333, 0.1667, 0.0685], ["Ga", 0.0, 0.5, 0.1099], ["Ga", 0.1667, 0.8333, 0.1099], ["Ga", 0.0, 0.0, 0.1099], ["Ga", 0.1667, 0.3333, 0.1099], ["Ga", 0.3333, 0.6667, 0.1099], ["Ga", 0.3333, 0.1667, 0.1099], ["Ga", 0.5, 0.5, 0.1099], ["Ga", 0.6667, 0.8333, 0.1099], ["Ga", 0.5, 0.0, 0.1099], ["Ga", 0.6667, 0.3333, 0.1099], ["Ga", 0.8333, 0.6667, 0.1099], ["Ga", 0.8333, 0.1667, 0.1099], ["N", 0.1667, 0.6667, 0.1235], ["N", 0.3333, 1.0, 0.1235], ["N", 0.1667, 0.1667, 0.1235], ["N", 0.3333, 0.5, 0.1235], ["N", 0.5, 0.8333, 0.1235], ["N", 0.5, 0.3333, 0.1235], ["N", 0.6667, 0.6667, 0.1235], ["N", 0.8333, 1.0, 0.1235], ["N", 0.6667, 0.1667, 0.1235], ["N", 0.8333, 0.5, 0.1235], ["N", 0.0, 0.8333, 0.1235], ["N", 1.0, 0.3333, 0.1235], ["Ga", 0.1667, 0.6667, 0.1649], ["Ga", 0.3333, 1.0, 0.1649], ["Ga", 0.1667, 0.1667, 0.1649], ["Ga", 0.3333, 0.5, 0.1649], ["Ga", 0.5, 0.8333, 0.1649], ["Ga", 0.5, 0.3333, 0.1649], ["Ga", 0.6667, 0.6667, 0.1649], ["Ga", 0.8333, 1.0, 0.1649], ["Ga", 0.6667, 0.1667, 0.1649], ["Ga", 0.8333, 0.5, 0.1649], ["Ga", 0.0, 0.8333, 0.1649], ["Ga", 1.0, 0.3333, 0.1649], ["N", 0.0, 0.5, 0.1785], ["N", 0.1667, 0.8333, 0.1785], ["N", 0.0, 0.0, 0.1785], ["N", 0.1667, 0.3333, 0.1785], ["N", 0.3333, 0.6667, 0.1785], ["N", 0.3333, 0.1667, 0.1785], ["N", 0.5, 0.5, 0.1785], ["N", 0.6667, 0.8333, 0.1785], ["N", 0.5, 0.0, 0.1785], ["N", 0.6667, 0.3333, 0.1785], ["N", 0.8333, 0.6667, 0.1785], ["N", 0.8333, 0.1667, 0.1785], ["Ga", 0.0, 0.5, 0.2199], ["Ga", 0.1667, 0.8333, 0.2199], ["Ga", 0.0, 0.0, 0.2199], ["Ga", 0.1667, 0.3333, 0.2199], ["Ga", 0.3333, 0.6667, 0.2199], ["Ga", 0.3333, 0.1667, 0.2199], ["Ga", 0.5, 0.5, 0.2199], ["Ga", 0.6667, 0.8333, 0.2199], ["Ga", 0.5, 0.0, 0.2199], ["Ga", 0.6667, 0.3333, 0.2199], ["Ga", 0.8333, 0.6667, 0.2199], ["Ga", 0.8333, 0.1667, 0.2199], ["N", 0.1667, 0.6667, 0.2334], ["N", 0.3333, 1.0, 0.2334], ["N", 0.1667, 0.1667, 0.2334], ["N", 0.3333, 0.5, 0.2334], ["N", 0.5, 0.8333, 0.2334], ["N", 0.5, 0.3333, 0.2334], ["N", 0.6667, 0.6667, 0.2334], ["N", 0.8333, 1.0, 0.2334], ["N", 0.6667, 0.1667, 0.2334], ["N", 0.8333, 0.5, 0.2334], ["N", 0.0, 0.8333, 0.2334], ["N", 1.0, 0.3333, 0.2334], ["H", 0.3333, 1.0, 0.255], ["H", 0.1667, 0.1667, 0.255], ["H", 0.3333, 0.5, 0.255], ["H", 0.5, 0.8333, 0.255], ["H", 0.6667, 0.6667, 0.255], ["H", 0.6667, 0.1667, 0.255], ["H", 0.8333, 0.5, 0.255], ["H", 0.0, 0.8333, 0.255], ["H", 1.0, 0.3333, 0.255], ["O", 0.2248, 0.2622, 0.7548], ["O", 0.8175, 0.6323, 0.9587], ["O", 0.8588, 0.3901, 0.6727], ["O", 0.3641, 0.1166, 0.6309], ["Sc", 0.5645, 0.0601, 0.8554], ["O", 0.2747, 0.4711, 0.865], ["Sc", 0.6335, 0.6414, 0.6556], ["P", 0.0329, 0.1872, 0.6465], ["O", 0.5429, 0.7746, 0.7788], ["O", 0.7808, 0.6033, 0.8462], ["O", 0.5797, 0.8922, 0.8674], ["O", 0.407, 0.9197, 0.6424], ["O", 0.8439, 0.3209, 0.9213], ["O", 0.5332, 0.9453, 0.8142], ["Sc", 0.3207, 0.3766, 0.833], ["O", 0.1598, 0.2975, 0.9638], ["Sc", 0.3166, 0.4027, 0.6694], ["Sc", 0.9803, 0.8455, 0.7618], ["O", 0.7137, 0.3418, 0.6318], ["O", 0.0592, 0.205, 0.6778], ["O", 0.75, 0.1728, 0.8353], ["O", 0.4372, 0.1462, 0.7715], ["O", 0.0386, 0.9882, 0.8407], ["P", 0.6481, 0.4652, 0.837], ["Sc", 0.8492, 0.819, 0.8356], ["O", 0.3335, 0.1097, 0.7235], ["O", 0.6941, 0.8157, 0.9648], ["Sc", 0.3784, 0.677, 0.8662], ["P", 0.9072, 0.5459, 0.7449], ["O", 0.2222, 0.2081, 0.8645], ["O", 0.964, 0.6983, 0.7359], ["O", 0.9693, 0.4772, 0.7263], ["O", 0.6557, 0.0649, 0.6248], ["Sc", 0.8536, 0.1995, 0.7839], ["O", 0.2102, 0.4633, 0.6946], ["O", 0.6283, 0.1579, 0.8907], ["Sc", 0.6456, 0.0751, 0.7312], ["O", 0.8337, 0.1526, 0.9622], ["O", 0.5546, 0.7973, 0.6466], ["P", 0.0604, 0.1635, 0.7566], ["Sc", 0.0103, 0.7561, 0.9312], ["O", 0.0404, 0.0286, 0.961], ["O", 0.9238, 0.7605, 0.8011], ["O", 0.4681, 0.4063, 0.7736], ["O", 0.1028, 0.4356, 0.9154], ["O", 0.582, 0.8186, 0.7276], ["O", 0.7802, 0.1525, 0.6984], ["O", 0.1574, 0.184, 0.919], ["P", 0.8961, 0.2983, 0.8434], ["O", 0.764, 0.7901, 0.757], ["O", 0.6668, 0.3673, 0.9624], ["O", 0.0286, 0.0317, 0.7413], ["O", 0.9074, 0.2039, 0.6376], ["Sc", 0.6114, 0.3378, 0.7711], ["O", 0.9744, 0.2492, 0.8625], ["P", 0.9866, 0.4505, 0.9295], ["O", 0.3541, 0.5217, 0.7476], ["Sc", 0.5406, 0.7053, 0.9421], ["Sc", 0.7376, 0.3677, 0.8915], ["O", 0.0065, 0.4756, 0.961], ["O", 0.3678, 0.7622, 0.6829], ["O", 0.7739, 0.5622, 0.6586], ["Sc", 0.1355, 0.3085, 0.8902], ["O", 0.0038, 0.1361, 0.7868], ["O", 0.2679, 0.422, 0.7959], ["O", 0.5292, 0.6912, 0.8953], ["Sc", 0.9966, 0.3403, 0.7044], ["O", 0.4322, 0.9627, 0.7397], ["O", 0.087, 0.7384, 0.8433], ["O", 0.2723, 0.1732, 0.8175], ["O", 0.7763, 0.838, 0.8756], ["O", 0.9509, 0.5423, 0.776], ["O", 0.2033, 0.9297, 0.7617], ["O", 0.9637, 0.3517, 0.8142], ["O", 0.4841, 0.5698, 0.6863], ["O", 0.9749, 0.5712, 0.9153], ["O", 0.7669, 0.7666, 0.6239], ["O", 0.3727, 0.2571, 0.6818], ["P", 0.3355, 0.4111, 0.7687], ["O", 0.533, 0.153, 0.6894], ["P", 0.2976, 0.9734, 0.6448], ["O", 0.7463, 0.4701, 0.7428], ["O", 0.6044, 0.3461, 0.8579], ["P", 0.6775, 0.4977, 0.9488], ["P", 0.3905, 0.1407, 0.6931], ["O", 0.1063, 0.8427, 0.8923], ["Sc", 0.7116, 0.1786, 0.662], ["O", 0.3028, 0.6619, 0.6328], ["P", 0.349, 0.0269, 0.7518], ["P", 0.6632, 0.8425, 0.7553], ["Sc", 0.9325, 0.5959, 0.8157], ["P", 0.8321, 0.4704, 0.6494], ["O", 0.9646, 0.5481, 0.631], ["O", 0.6837, 0.9231, 0.9158], ["O", 0.4447, 0.6934, 0.8266], ["Sc", 0.691, 0.1018, 0.9354], ["O", 0.2632, 0.9992, 0.8534], ["O", 0.2797, 0.9955, 0.6768], ["O", 0.7151, 0.2228, 0.7613], ["O", 0.5284, 0.4918, 0.8319], ["O", 0.6788, 0.487, 0.9168], ["O", 0.0195, 0.0532, 0.6339], ["O", 0.3025, 0.1779, 0.9606], ["P", 0.1812, 0.8383, 0.866], ["P", 0.165, 0.1719, 0.951], ["O", 0.5305, 0.0241, 0.9594], ["O", 0.8823, 0.4169, 0.8576], ["P", 0.4103, 0.7751, 0.6526], ["O", 0.1692, 0.3157, 0.6328], ["O", 0.1325, 0.8048, 0.9603], ["Sc", 0.3868, 0.6312, 0.7125], ["O", 0.7351, 0.0025, 0.7607], ["O", 0.1619, 0.8633, 0.6321], ["O", 0.7069, 0.8569, 0.8185], ["O", 0.5537, 0.5183, 0.9589], ["O", 0.9943, 0.2466, 0.7435], ["P", 0.1928, 0.0906, 0.8432], ["O", 0.3764, 0.6634, 0.9612], ["P", 0.5578, 0.8234, 0.8113], ["O", 0.3066, 0.8168, 0.871], ["O", 0.4803, 0.4951, 0.6333], ["O", 0.7023, 0.4304, 0.8092], ["P", 0.6544, 0.8436, 0.8884]]}, "definitions": "The barrier for holes is the channel's valence edge less the insulator's, and that for electrons is the insulator's conduction edge less the channel's. By our own rule, the glass's valence edge passes over one filled level for every 20 anions, which in oxides usually puts it 0.2 to 0.7 eV under the highest, and with nitrogen can put it further. Its conduction edge passes over up to as many empty levels that are spread over fewer than ten atoms.", "run_times": ["r²SCAN and HSE06 on the channel's crystal (4 atoms): 11 s on 16 vCPUs (Intel Xeon).", "melt, quench and vibrations of the glass with PET-MAD, 6 runs (108 atoms): 1,776 to 3,409 s each on 4 vCPUs (AMD EPYC).", "r²SCAN relaxation of the glass in the DFT code, 6 runs (108 atoms): 344 to 529 s each on 16 vCPUs (AMD EPYC, Intel Xeon).", "levels of the glass in the DFT code, once with HSE06 and twice with dielectric-dependent PBE0, 6 runs (108 atoms): 253 to 721 s each on 16 vCPUs (AMD EPYC, Intel Xeon).", "melt and quench of the insulator on the channel with PET-MAD, 10 runs (291 atoms): 1,222 to 1,994 s each on 16 vCPUs (AMD EPYC).", "r²SCAN relaxation of the stack in the DFT code, 10 runs (381 atoms): 354 to 1,267 s each on 16 vCPUs (AMD EPYC, Intel Xeon)."]}